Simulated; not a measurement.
{"formula": "InAlSb2", "space_group": "I-42d", "property": "Raman spectrum", "method": {"name": "harmonic modes at Γ, from force constants by displacements in r²SCAN+rVV10, and Born charges and Raman tensors by perturbation theory in r²SCAN, with Placzek's formula for a powder's areas at 532 nm and 300 K, off resonance", "program": "The DFT code, with our own scripts for the modes, their symmetries and their areas", "known_error": "In our tests on 40 insulators, half of 110 measured Raman lines were met within 1.4%, and nine in ten within 7%; the line of largest area was the one that is measured strongest in 8 of 10 crystals (whose spectra we took from memory), and no efficiency was set against a measured one."}, "notes": ["Strongest means of largest area. Widths aren't calculated, and a narrow line may stand taller.", "Only a few kinds of bond are examined in naming a mode's motion, so it may also stretch others.", "Polar modes are given at their transverse frequencies, with only the Raman area that is scattered within about 15 cm⁻¹ of those. Their longitudinal and oblique waves scatter at other frequencies, and are left out of the lines, the total and the shares.", "The values leave out spin–orbit coupling.", "The remaining notes are on the crystal's structure and ground state.", "Without spin–orbit coupling, a narrow gap in r²SCAN+rVV10 of a compound of Sb, Te, Hg or Tl can be too wide as well as too narrow.", "With spin–orbit coupling a gap in r²SCAN+rVV10 is usually too narrow, so it needn't be nearer the real one than the gap without."], "caution": "Some of these results are doubtful; see the notes after them.", "structure": {"cell": {"a": 6.335, "c": 12.634}, "sites": [["In", "4a", 0, 0, 0], ["Al", "4b", 0, 0, 0.5], ["Sb", "8d", 0.271, 0.25, 0.125]], "relaxed_in": "r²SCAN+rVV10", "starting_structure": "a calculated one from the Alexandria database"}, "values": {"lines_allowed_by_symmetry": 13, "strongest_line_cm-1": 306, "strongest_line_percent_of_area": 20, "strongest_line_efficiency_1e-9_per_cm_per_sr": 2100, "total_efficiency_1e-9_per_cm_per_sr": 11000, "lines": [{"frequency_cm-1": 48, "symmetry": "E", "area_percent_of_strongest": null, "kinetic_energy_and_motion": "Sb 51%, In 45%"}, {"frequency_cm-1": 68, "symmetry": "B1", "area_percent_of_strongest": 1, "kinetic_energy_and_motion": "In 48%, Sb 46%"}, {"frequency_cm-1": 71, "symmetry": "B2", "area_percent_of_strongest": 85, "kinetic_energy_and_motion": "Sb 59%, In 29%"}, {"frequency_cm-1": 82, "symmetry": "E", "area_percent_of_strongest": 6, "kinetic_energy_and_motion": "Sb 74%"}, {"frequency_cm-1": 136, "symmetry": "A1", "area_percent_of_strongest": 91, "kinetic_energy_and_motion": "Sb 100%"}, {"frequency_cm-1": 162, "symmetry": "E", "area_percent_of_strongest": 15, "kinetic_energy_and_motion": "In 64%, Sb 33%; stretches In–Sb"}, {"frequency_cm-1": 173, "symmetry": "B1", "area_percent_of_strongest": 3, "kinetic_energy_and_motion": "In 51%, Sb 47%; stretches In–Sb"}, {"frequency_cm-1": 175, "symmetry": "E", "area_percent_of_strongest": 83, "kinetic_energy_and_motion": "Sb 52%, In 48%; stretches In–Sb"}, {"frequency_cm-1": 177, "symmetry": "B2", "area_percent_of_strongest": 64, "kinetic_energy_and_motion": "Sb 59%, In 41%; stretches In–Sb"}, {"frequency_cm-1": 291, "symmetry": "E", "area_percent_of_strongest": 16, "kinetic_energy_and_motion": "Al 88%; stretches Al–Sb"}, {"frequency_cm-1": 306, "symmetry": "E", "area_percent_of_strongest": 100, "kinetic_energy_and_motion": "Al 85%; stretches Al–Sb"}, {"frequency_cm-1": 311, "symmetry": "B2", "area_percent_of_strongest": 40, "kinetic_energy_and_motion": "Al 81%, Sb 19%; stretches Al–Sb"}, {"frequency_cm-1": 318, "symmetry": "B1", "area_percent_of_strongest": 3, "kinetic_energy_and_motion": "Al 93%; stretches Al–Sb"}], "optical_modes_by_where_symmetry_allows_them": {"Raman": "A1 + 3B1", "Raman and infrared": "3B2 + 6E", "neither Raman nor infrared": "2A2"}, "mean_electronic_permittivity": 12.02}, "ground_state": {"method": "r²SCAN+rVV10", "program": "dft", "energy_above_hull_meV_per_atom": 0, "magnetic_order": "none"}, "notes_on_the_results": {"notes": ["Its lines under 50 cm⁻¹ aren't counted among the strongest, in the shares or in the efficiencies. They lie close to the laser's own line, and their areas go nearly as the inverse square of an unsure frequency. As calculated, and in percent of the strongest line above 50 cm⁻¹, the area is under 1 at 48 cm⁻¹.", "The line at 136 cm⁻¹ is 91% as strong as the strongest, so a small error could make them change places.", "With a least direct gap of only 1.09 eV in r²SCAN+rVV10, the Raman strengths are rough, and in our test a gap of 1.2 eV gave ZnO the wrong strongest line. They grow fast as a gap narrows, so any error in the gap shows in them, and a laser of 2.33 eV that is near the real gap, or above it, gives other strengths, by resonance.", "A separate calculation of its harmonic spectrum, by frozen waves, found no imaginary mode at its own wavevectors."]}, "run_times": {"this_property": ["r²SCAN+rVV10 finite-difference Γ-point phonons with their ground state (8 atoms, 5×5×5 k-mesh): 56 s on 16 vCPUs (AMD EPYC).", "r²SCAN DFPT permittivity and Born charges with their ground state (8 atoms, 5×5×5 k-mesh, further k-points of its own for the field's response): 32 s on 16 vCPUs (AMD EPYC).", "r²SCAN DFPT Raman tensors and χ⁽²⁾ with their ground state (8 atoms, 4×4×4 k-mesh, 10×10×10 k-mesh for the density and further k-points of its own for the field's response): 20 min on 16 vCPUs (AMD EPYC).", "Together these used 5.6 vCPU-hours."]}}